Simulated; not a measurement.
{"formula": "Rb6AuBr3Cl2", "space_group": "C2/m", "property": "electric field gradients and quadrupole couplings", "method": {"name": "r²SCAN+rVV10", "program": "dft", "known_error": "These runs use's own PAW data, which differ from the ground state's."}, "notes": ["The gradients are for atoms at rest. Vzz is the tensor's principal value of largest size. A coupling is the size of eQVzz/h, for the isotope's tabulated quadrupole moment Q (Stone, IAEA, INDC(NDS)-0833, 2021). A site's number counts its element's sites in the structure's order.", "Spin–orbit coupling is left out, which can move the gradients at and beside Au. In our tests it moved some heavy elements' by next to nothing, and Bi's in Bi₂Se₃ by over half.", "The remaining notes are on the crystal's structure and ground state.", "In our tests on compounds of Rh, Ir, Pd, Pt or Au with oxygen or a halogen, the gap in r²SCAN+rVV10 was typically 30 to 50% narrower than HSE06's, which may itself be too wide."], "caution": "Some of these results are doubtful; see the notes after them.", "values": {"sites": {"Rb1": {"Vzz_1e21_V_per_m2": 0.37, "asymmetry": 0.1, "isotope": "87Rb", "quadrupole_coupling_size_MHz": 1.2, "highest_NQR_line_MHz": 0.6}, "Rb2": {"Vzz_1e21_V_per_m2": -0.133, "asymmetry": 0.76, "isotope": "87Rb", "quadrupole_coupling_size_MHz": 0.43, "highest_NQR_line_MHz": 0.235}, "Rb3": {"Vzz_1e21_V_per_m2": -0.36, "asymmetry": 0.34, "isotope": "87Rb", "quadrupole_coupling_size_MHz": 1.17, "highest_NQR_line_MHz": 0.599}, "Au": {"Vzz_1e21_V_per_m2": 1.3, "asymmetry": 0.5, "Vzz_axis": "at 58° to its shortest bond (to Rb)", "isotope": "197Au", "quadrupole_coupling_size_MHz": 17.2, "highest_NQR_line_MHz": 8.96}, "Br1": {"Vzz_1e21_V_per_m2": 0.99, "asymmetry": 0.3, "isotope": "79Br", "quadrupole_coupling_size_MHz": 7.4, "highest_NQR_line_MHz": 3.75}, "Br2": {"Vzz_1e21_V_per_m2": 0.68, "asymmetry": 0.22, "isotope": "79Br", "quadrupole_coupling_size_MHz": 5.11, "highest_NQR_line_MHz": 2.57}, "Cl": {"Vzz_1e21_V_per_m2": -0.2, "asymmetry": 0.92, "isotope": "35Cl", "quadrupole_coupling_size_MHz": 0.397, "highest_NQR_line_MHz": 0.225}}}, "structure": {"cell": {"a": 20.789, "b": 4.762, "c": 9.562, "beta": 103.18}, "sites": [["Rb", "4i", 0.1679, 0, 0.0929], ["Rb", "4i", 0.1693, 0, 0.5768], ["Rb", "4i", 0.4961, 0, 0.7462], ["Au", "2a", 0, 0, 0], ["Br", "2c", 0, 0, 0.5], ["Br", "4i", 0.335, 0, 0.1676], ["Cl", "4i", 0.3322, 0, 0.6647]], "relaxed_in": "r²SCAN+rVV10", "starting_structure": "a calculated one from the Alexandria database"}, "ground_state": {"method": "r²SCAN+rVV10", "program": "dft", "energy_above_hull_meV_per_atom": 27, "magnetic_order": "none"}, "notes_on_the_results": {"notes": ["By Löwdin's projections in the DFT code, Au's d orbitals hold 9.96 electrons, and dxy + dx²−y² − (dxz + dyz)/2 − dz² is 0.00, with z along the axis of Vzz. These counts move charge from anions to cations, so they compare only between sites with like neighbours, and to about 0.03 electron. A positive imbalance makes Vzz more positive, but uneven p orbitals, which aren't counted, often outweigh it.", "The gradient at Au is less sure than the known error says. Those of linear gold(I) were 11 to 38% too small, and those of square-planar gold(III) up to 1.9 mm/s off, most of all where the measured one is near zero.", "Where the asymmetry is near 1, Vzz's sign and axis say little."]}, "run_times": {"this_property": ["r²SCAN+rVV10 single point with electric field gradients (12 atoms, 96 k-points): 37 s on 4 vCPUs (Intel Xeon).", "r²SCAN+rVV10 single point (12 atoms, 96 k-points): 13 s on 16 vCPUs (Intel Xeon).", "Together these used 5.9 vCPU-minutes."]}}